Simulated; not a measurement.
{"formula": "Rb4Pr3NpS8", "space_group": "R-3m", "property": "band gap", "method": {"name": "HSE06, without phonons or spin–orbit coupling", "program": "our DFT code", "known_error": "We have no test on such magnets, and in our tests on four magnetic dioxides of actinides HSE06 missed the measured gap by 0.3 eV on average."}, "notes": ["Whether the gap is direct is left open, since the calculated cell is nearly 4 copies of a smaller one, whose bands it folds together.", "Real 4f levels can lie within the gap, and absorb light below it.", "Spin–orbit coupling, which is left out, splits a partly filled f shell, and may change this gap markedly.", "The remaining notes are on the crystal's structure and ground state.", "Pr is calculated as trivalent, with its 4f electrons held in the core, so their moment and levels are left out. Its PAW file is pslibrary's, regenerated with an added f projector that was set by agreement with VASP.", "A partly filled 5f shell has several states in r²SCAN, and a calculation can end in one that is up to 0.1 eV per atom above the lowest, with another gap and another ranking of the magnetic orders.", "The ground state's moments on neptunium are the spins alone, without the orbital moments that spin–orbit coupling brings. The real moments on neptunium, and their order, may be quite different, or they may vanish.", "r²SCAN puts the filled 5f levels of neptunium too high and the empty ones too low, so the real gap may be much wider than r²SCAN's.", "The ground state's values with spin–orbit coupling are our DFT code's without it, plus the changes that VASP finds in r²SCAN, since our DFT code can't add it with our PAW files that hold 4f electrons in the core.", "r²SCAN+rVV10 can choose the wrong magnetic order, or give one to a crystal that really has none."], "caution": "The crystal's structure or ground state is in some doubt; see the notes after the results.", "structure": {"cell": {"a": 8.431, "c": 22.87}, "sites": [["Rb", "3a", 0, 0, 0], ["Rb", "9e", 0.5, 0, 0], ["Pr", "9d", 0.5, 0, 0.5], ["Np", "3b", 0, 0, 0.5], ["S", "6c", 0, 0, 0.2342], ["S", "18h", 0.1648, 0.8352, 0.5665]], "relaxed_in": "r²SCAN+rVV10", "starting_structure": "a calculated one from the Alexandria database"}, "values": {"band_gap_eV": 1.84, "gap_type": null, "least_direct_gap_eV": null, "band_gap_with_spin_orbit_eV": null}, "ground_state": {"method": "r²SCAN+rVV10", "program": "our DFT code", "energy_above_hull_meV_per_atom": 0, "band_gap_eV": 0.9, "band_gap_with_spin_orbit_eV": 0.7, "magnetic_order_without_4f_moments": "ferromagnetic", "kind_of_order_is_decided_in_this_method": false}, "notes_on_the_results": {"notes": ["HSE06 with spin–orbit coupling isn't set up here for magnets. The change that the coupling makes in VASP's r²SCAN would leave a gap of 1.64 eV, but what it does to this partly filled shell there needn't hold in HSE06.", "The remaining notes are on the crystal's structure and ground state.", "The magnetic order is undecided, since the lowest states are too close to rank with confidence.", "The gap depends on the order: in r²SCAN+rVV10 and on the same k-points, another state, with opposed spins and no net moment, has a gap that is 0.08 eV wider.", "The ground state's band edges weren't searched for again with spin–orbit coupling, so its gap with that may be too wide."]}, "run_times": {"this_property": ["Our DFT code, HSE06 single point with band energies, 2 runs (16 atoms, 16 k-points, bands at 2 k-points, spin-polarised): 1.9 to 2.0 min each on 16 vCPUs (AMD EPYC).", "Our DFT code, PBEsol+U single point, 2 runs (16 atoms, 9 k-points, spin-polarised): 8 to 48 s each on 4 vCPUs (AMD EPYC).", "Our DFT code, PBEsol+U search for the lowest filling of the orbitals (16 atoms, 9 k-points, spin-polarised, light settings): 16 s on 4 vCPUs (AMD EPYC).", "Together these used 67 vCPU-minutes."]}}